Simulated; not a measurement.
{"material": "amorphous Hf₇₄Al₁₇Si₉ oxide", "nominal_atomic_percent": {"Al": 5.83, "Hf": 25.39, "O": 65.69, "Si": 3.09}, "how_its_cells_were_made": "The learned potential PET-MAD-S 1.6 cooled 6 melts of about 101 atoms (starting temperature 3900 to 4400 K) at 86 to 97 K/ps, with its pressure corrected to DFT's, to 45% of their starting temperature, and then to 300 K in a few ps. VASP, in r²SCAN+rVV10 without spin, then relaxed each glass's atoms and volume at 0 K. Springs kept the hot anions from pairing. So fast a quench leaves more disorder than a real glass has, and the composition may really crystallise or unmix.", "cell": "Number 3 of 6. One cell's values scatter about the glass's.", "atoms_in_the_cell": {"Al": 6, "Hf": 25, "O": 65, "Si": 3}, "structure": {"method": "A learned potential's quench, last relaxed in r²SCAN+rVV10 by our DFT code.", "cubic_cell_side_angstrom": 10.583, "positions_angstrom": {"Al": [[4.43, 7.39, 0.02], [1.54, 0.65, 0.66], [7.89, 7.68, 1.92], [1.77, 9.03, 9.7], [5.12, 10.22, 6.19], [3.52, 0.47, 8.82]], "Hf": [[9.77, 0.57, 8.74], [1.64, 3.33, 7.67], [1.6, 0.15, 6.59], [3.43, 3.23, 0.17], [6.71, 2.14, 9.51], [6.84, 9.63, 9.28], [9.36, 3.88, 10.16], [5.73, 2.07, 3.23], [6.43, 4.96, 0.73], [6.6, 5.09, 4.2], [8.92, 7.55, 9.83], [3.03, 5.84, 2.88], [10.47, 7.81, 6.44], [1.36, 6.15, 9.24], [9.1, 4.93, 7.1], [5.08, 4.92, 8.14], [4.15, 2.47, 5.97], [1.46, 9.0, 3.6], [6.46, 7.56, 6.78], [7.27, 2.39, 6.23], [5.33, 8.04, 3.48], [1.87, 1.9, 3.37], [3.11, 7.1, 5.84], [0.33, 4.63, 4.48], [5.01, 10.55, 0.86]], "O": [[0.4, 7.86, 9.75], [2.78, 7.51, 10.01], [8.25, 3.49, 8.37], [5.91, 1.0, 5.41], [4.83, 8.67, 5.41], [4.72, 1.93, 1.38], [10.24, 8.28, 4.23], [3.7, 4.74, 1.36], [5.3, 3.65, 9.91], [10.51, 9.74, 7.22], [7.31, 7.74, 8.56], [7.72, 1.98, 3.77], [6.89, 0.51, 0.3], [2.13, 2.28, 5.89], [9.33, 10.54, 3.92], [6.12, 3.93, 2.55], [5.09, 8.95, 10.2], [8.06, 4.14, 5.42], [2.49, 9.72, 8.23], [0.12, 3.87, 6.31], [9.59, 6.71, 7.99], [5.73, 2.86, 7.53], [9.83, 2.01, 10.17], [1.47, 10.5, 2.24], [8.4, 8.67, 5.9], [3.79, 0.59, 6.85], [1.62, 6.71, 7.32], [1.75, 8.65, 5.73], [3.05, 10.48, 0.03], [1.97, 3.97, 3.37], [6.81, 5.51, 7.26], [4.56, 5.94, 4.24], [7.37, 8.31, 0.44], [9.05, 1.53, 5.93], [6.9, 6.29, 2.38], [3.83, 1.91, 3.96], [1.35, 6.94, 2.25], [9.54, 7.42, 1.42], [1.87, 5.96, 4.77], [0.64, 10.4, 10.05], [5.25, 9.98, 2.75], [8.87, 9.52, 9.43], [5.34, 6.07, 9.91], [3.17, 7.98, 3.75], [0.13, 4.45, 8.65], [2.84, 2.12, 9.0], [1.93, 2.26, 1.26], [2.72, 4.64, 9.31], [4.56, 6.74, 7.24], [5.69, 3.4, 4.96], [5.17, 0.76, 9.28], [6.0, 9.48, 7.44], [0.25, 5.33, 0.4], [4.45, 7.24, 1.78], [9.81, 6.1, 5.54], [10.45, 2.42, 3.81], [0.68, 1.54, 7.76], [7.63, 8.71, 3.3], [3.53, 4.18, 6.9], [7.72, 0.93, 8.21], [7.57, 3.27, 0.42], [9.88, 5.23, 2.85], [8.15, 5.64, 10.44], [6.7, 6.95, 4.86], [1.6, 0.2, 4.58]], "Si": [[8.79, 9.07, 4.38], [10.56, 6.21, 1.77], [9.18, 1.51, 4.32]]}}, "density": {"method": "The volume that VASP's r²SCAN+rVV10 gave after the learned potential's quench.", "known_error": "It was 4% from the measured density (root mean square) in 45 oxide glasses and dense films.", "g_per_cm3": 8.05}, "thermal_conductivity": {"method": "Calculated by the harmonic theory of Allen and Feldman, in r²SCAN+rVV10 without spin, by our plane-wave PAW DFT code. That relaxed the cell's atoms again at its volume, to 0.003 eV/Å, and found its force constants by perturbation theory, at 500 eV and Γ. They were interpolated to 4×4×4 wavevectors, with the long-ranged forces of the Born charges. A mode's diffusivity sums its couplings to the others by the heat flux, and we gave that sum's delta function a Gaussian's standard deviation of 1.2 meV, which is four spacings of the lower half of the modes. The modes have Bose–Einstein statistics, and the structure is frozen at every temperature. Anharmonicity, the long free paths of sound waves, any electrons' heat and a film's interfaces are left out.", "known_error": "It usually reads low, and it failed its check on films. For about 55 bulk oxide glasses at room temperature, it gave a median 0.8 of the measured value, and 0.65 to 1.1 for eight in ten. About a quarter of those were measured as diffusivities, which we multiplied by our own heat capacities. For 19 oxide and nitride films the median was 0.8 too, but that range was 0.5 to 1.6, and it predicted the changes between one laboratory's films no better than assuming none. In–Zn and In–Ga–Zn oxides read 0.45 to 0.75, and no oxide of Hf or Zr could be checked. Other temperatures are nearly unchecked, and the cold values can be much lower still, as Si₃N₄'s was at 100 K.", "at_300_k_w_per_m_k": 0.83, "along_x_y_and_z_at_300_k_w_per_m_k": [0.795, 0.891, 0.805], "by_temperature_w_per_m_k": {"100 K": 0.378, "150 K": 0.539, "200 K": 0.666, "250 K": 0.761, "300 K": 0.83, "400 K": 0.919, "500 K": 0.969, "600 K": 1.0}}, "dielectric_response": {"method": "Perturbation theory in r²SCAN+rVV10 by our DFT code, on a shifted 2×2×2 mesh, with the ions' part from the harmonic modes at Γ. One soft mode can dominate that part in a cell.", "known_error": "These weren't themselves checked against measurements. In 356 oxide cells both constants were a median 2% above those of a method in VASP, whose static constant erred by about 25% against measured oxides. That one was 1.6 to 1.8 times too high for five of nine films with much La or Zr, and only 0.4 to 0.6 of the four highest measured constants, those of Nb₂O₅, SrTa₂O₆, LaLuO₃ and a bismuth borate.", "electronic_dielectric_constant": 3.98, "static_dielectric_constant": 17.2, "mean_born_charges_e": {"Al": 2.98, "Hf": 4.87, "O": -2.31, "Si": 3.52}}, "run_times": ["r²SCAN+rVV10 relaxation, perturbation theory with a field and Allen–Feldman sums in our DFT code (99 atoms): 691 s on 16 vCPUs (AMD EPYC)."]}